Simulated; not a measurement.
{"film": "amorphous In–Ga–Zn oxide (In:Ga:Zn = 2:1:2)", "defect": "one added O", "method": "Plane-wave PAW DFT in our DFT code, at the one k-point (¼, ¼, ¼) and at the film's own fixed lattice. r²SCAN found the structures, with the middle of a smooth cutoff at 330 eV in the searches and then at 540 eV. HSE06, DD-PBE0 and HISS are single points at those structures, at 510 eV. DD-PBE0 has 1/ε∞ = 0.265 of exact exchange, by the film's calculated ε∞, and HISS is a double range-separated hybrid. An even number of electrons was relaxed without spin, and then tested for a lower magnetic state in r²SCAN, but in the hybrids only at a peroxide's saddles with a narrow gap. \"HSE06, relaxed\" is no single point, but has each structure converged again in HSE06. At each charge DFT relaxed starting structures about the site. Where a first round of those gave a form of the wanted sort, with an even number of electrons, a learned potential proposed more. The lowest form of that sort was taken, which needn't be the lowest in the cell. Where hops were searched, it then settled, step by step, into any lower minimum that it reaches with its charge kept, either over less than 0.2 eV or, if that minimum is no hop away, by a way no higher than its lowest hop. The film wasn't annealed about it. At −2 the added O is an oxide ion like the rest, and is taken to be the one that is left over when all O are matched to the perfect film's sites by the least movement. At 0 two O are bonded, as a peroxide. The first starts lay within about 3.5 Å of the chosen O, and were followed wherever they relaxed to. The charge −1, which has one hole within 4.2 Å of the added O, was searched from their forms. A single hole counts as trapped if two atoms have at least 0.45 of its spin in r²SCAN, by Hirshfeld's moments. r²SCAN tends to spread a hole, and to distort the film too little about it. It may find none where a hybrid would, and the hybrids' single points may bind one too weakly. That, or a missed form, would make the correlation energy U too low. So a hole was also relaxed in HSE06 directly, with the metals pushed back from one O near the defect, and the spin set there. It began from r²SCAN's lowest minimum, or from the form with no hole, and r²SCAN's starts may include its result. In \"HSE06, relaxed\", levels and comparisons between sites take the lower of the two forms, unless that hole went over 4.2 Å away. Where it's over 0.1 eV the lower, those comparisons leave out the other methods' values that involve this charge, as a film's means always do. They leave out those values in every method where HSE06's hole didn't stay at the defect, and r²SCAN's lies over 0.2 eV above one that spread or went elsewhere. A formation energy has the Fermi level at the same method's conduction edge, counts O from ½O₂ at rest, and has Kumagai and Oba's correction for a charge's images. A level (q/q′) is the Fermi level at which those charges' lowest forms tie. Unless they say otherwise, levels are counted from the same method's conduction edge in the perfect cell, with its atoms at rest, so a positive one is in the band. The valence edge is that cell's highest filled level, and a level under it means that the holes would rather be in the band. Two charges' forms may lie at different places, and what is calculated from both then includes the energy of that move. A site that has no such form, as one that traps nothing, has no value. Two sites that lead to one form count once. Each quantity is over the sites that have it in all the methods shown, if there are at least four, and a method that lacks over a fifth of its sites isn't shown. Any groups are by the metals about the defect's anion, or for a level or a filling about the O that was taken out.", "film's_making": "The film is modelled by 7 cubic, periodic and stoichiometric cells of 161 atoms, with no surface and no hydrogen of their own. A learned potential cooled each from a melt, at 10 K/ps from 1,900 to 700 K, at no pressure. 1 more of this film's cells was dropped for beginning to crystallise. r²SCAN relaxed the cells to zero pressure, though a cube keeps a shear stress of about 1 GPa, and aged them: it put a vacancy (neutral, and +2) or a proton at each O, or a hydride beside each metal atom, relaxed, undid that and relaxed again, and kept any form that was over 0.04 eV lower with no O–O or metal–metal bond. A wider search can still find lower ones. A sputtered or ALD film isn't made so, and its structure may differ.", "known_errors": {"levels": "At 30 sites of ten such defects in three compositions, r²SCAN's search was repeated with up to twice the starts and other random shakes. Of their 55 forms, 51 kept their energy within 0.05 eV. The other four differed by 0.3 to 0.5 eV (20 to 35% of r²SCAN's mean gap), two each way, so a search can miss a lower form. In cells four times as large, relaxed again in r²SCAN at the lower cutoff and with no new search, 55 formation energies moved by 0.13 eV, and 39 levels by 0.12 (root mean squares; both about 9% of that gap). Those of charged added O, of two holes and of two trapped electrons moved by up to 0.5. At the same structures, 16 r²SCAN levels differed in VASP by 0.04 eV, and 47 formation energies by 0.08 (root mean squares; 3 and 6% of that gap). From each method's conduction edge, 27 two-electron levels of added O, and of N, F or Cl in an O's place, lay on average 0.60 eV higher in r²SCAN than in the RPA with G₀W₀'s edge, and 0.42 higher in HSE06 (20 and 14% of G₀W₀'s gap). DD-PBE0's and HISS's differed from the RPA's by 2 and 4% of it (root mean squares)."}, "lab_check": {"levels": "No energy or level of this defect in an amorphous film was compared with a measurement, so those and their trends with composition are unchecked. We found no sound measured energy of a peroxide of In, Ga or Zn. In crystals, the enthalpies of making Li₂O₂, SrO₂ and BaO₂ from their metals' oxides and O₂ were compared with measured ones, at 298 K and with r²SCAN's harmonic modes. HSE06's were too high by 0.29 eV for each added O (a root mean square; 49% of their size), which misses our bar of 0.2 eV, DD-PBE0's by 49%, HISS's by 41% and r²SCAN's by 27%. HSE06's changes between metals were off by 17% of the measured changes, within our bar of 50%. HSE06's gap of amorphous InGaZnO₄ is 21% under measured ones, and DD-PBE0's and HISS's are 8 to 9% over."}, "density_g/cm³": 6.03, "sites": "14 in 7 cells, each an O that was chosen at random, apart from its cell's others", "of_which_had_their_hops_searched,_and_so_could_settle_lower": 14, "mean_gap_eV": {"r²SCAN": 1.21, "HSE06": 2.32, "DD-PBE0": 3.16, "HISS": 3.23, "HSE06, relaxed": 2.37}, "sites_with_a_form_from_r²SCAN's_search,_by_charge": {"0": 14, "−1": 14, "−2": 14}, "sites_with_both_even_charges,_by_the_stablest_at_the_conduction_edge": {"r²SCAN": {"−2": 14}, "HSE06": {"−2": 14}, "DD-PBE0": {"−2": 14}, "HISS": {"−2": 14}, "HSE06, relaxed": {"−2": 13}}, "the level (0/−2) from the conduction edge, in eV": {"sites": 13, "mean": {"r²SCAN": -0.65, "HSE06": -0.81, "DD-PBE0": -1.17, "HISS": -1.22, "HSE06, relaxed": -0.84}, "standard_deviation": {"r²SCAN": 0.17, "HSE06": 0.2, "DD-PBE0": 0.21, "HISS": 0.27, "HSE06, relaxed": 0.2}, "least": {"r²SCAN": -1.07, "HSE06": -1.36, "DD-PBE0": -1.74, "HISS": -1.97, "HSE06, relaxed": -1.38}, "most": {"r²SCAN": -0.45, "HSE06": -0.57, "DD-PBE0": -0.92, "HISS": -0.83, "HSE06, relaxed": -0.59}}, "the level (0/−1) from the conduction edge, in eV": {"sites": 14, "mean": {"HSE06, relaxed": -0.37}, "standard_deviation": {"HSE06, relaxed": 0.3}, "least": {"HSE06, relaxed": -1.08}, "most": {"HSE06, relaxed": 0.07}}, "the level (−1/−2) from the conduction edge, in eV": {"sites": 13, "mean": {"HSE06, relaxed": -1.28}, "standard_deviation": {"HSE06, relaxed": 0.19}, "least": {"HSE06, relaxed": -1.69}, "most": {"HSE06, relaxed": -0.92}}, "the level (0/−2) over the valence edge, in eV": {"sites": 13, "mean": {"r²SCAN": 0.55, "HSE06": 1.51, "DD-PBE0": 1.98, "HISS": 2.0, "HSE06, relaxed": 1.52}, "standard_deviation": {"r²SCAN": 0.19, "HSE06": 0.23, "DD-PBE0": 0.23, "HISS": 0.3, "HSE06, relaxed": 0.22}, "least": {"r²SCAN": 0.08, "HSE06": 0.9, "DD-PBE0": 1.35, "HISS": 1.18, "HSE06, relaxed": 0.95}, "most": {"r²SCAN": 0.78, "HSE06": 1.81, "DD-PBE0": 2.31, "HISS": 2.49, "HSE06, relaxed": 1.86}}, "the level (0/−1) over the valence edge, in eV": {"sites": 14, "mean": {"HSE06, relaxed": 2.0}, "standard_deviation": {"HSE06, relaxed": 0.31}, "least": {"HSE06, relaxed": 1.26}, "most": {"HSE06, relaxed": 2.48}}, "the level (−1/−2) over the valence edge, in eV": {"sites": 13, "mean": {"HSE06, relaxed": 1.08}, "standard_deviation": {"HSE06, relaxed": 0.23}, "least": {"HSE06, relaxed": 0.64}, "most": {"HSE06, relaxed": 1.52}}, "the correlation energy U, which is the second electron's level less the first's, in eV": {"sites": 13, "mean": {"HSE06, relaxed": -0.88}, "standard_deviation": {"HSE06, relaxed": 0.26}, "least": {"HSE06, relaxed": -1.36}, "most": {"HSE06, relaxed": -0.46}}, "the formation energy at charge 0, in eV": {"sites": 14, "mean": {"r²SCAN": 0.72, "HSE06": 0.89, "DD-PBE0": 0.88, "HISS": 0.81, "HSE06, relaxed": 0.88}, "standard_deviation": {"r²SCAN": 0.19, "HSE06": 0.2, "DD-PBE0": 0.21, "HISS": 0.27, "HSE06, relaxed": 0.2}, "least": {"r²SCAN": 0.31, "HSE06": 0.43, "DD-PBE0": 0.41, "HISS": 0.29, "HSE06, relaxed": 0.44}, "most": {"r²SCAN": 1.01, "HSE06": 1.28, "DD-PBE0": 1.28, "HISS": 1.36, "HSE06, relaxed": 1.27}}, "the formation energy at charge −1, in eV": {"sites": 14, "mean": {"HSE06, relaxed": 0.52}, "standard_deviation": {"HSE06, relaxed": 0.15}, "least": {"HSE06, relaxed": 0.19}, "most": {"HSE06, relaxed": 0.77}}, "the formation energy at charge −2, in eV": {"sites": 13, "mean": {"r²SCAN": -0.56, "HSE06": -0.68, "DD-PBE0": -1.42, "HISS": -1.6, "HSE06, relaxed": -0.76}, "standard_deviation": {"r²SCAN": 0.26, "HSE06": 0.3, "DD-PBE0": 0.31, "HISS": 0.36, "HSE06, relaxed": 0.3}, "least": {"r²SCAN": -1.14, "HSE06": -1.43, "DD-PBE0": -2.2, "HISS": -2.58, "HSE06, relaxed": -1.5}, "most": {"r²SCAN": -0.19, "HSE06": -0.22, "DD-PBE0": -0.95, "HISS": -0.96, "HSE06, relaxed": -0.3}, "HSE06's_mean_by_the_metals": {"In2Ga": "-0.56 at 3 sites", "InGaZn2": "-0.67 at 4 sites"}}}